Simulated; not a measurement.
{"formula": "Sr3Ca5Mn7TiO24", "space_group": "Cm", "property": "refractive index and optical absorption", "method": {"name": "r²SCAN+U by independent particles, moved to HSE06's gap, without excitons, local fields, phonons or spin–orbit coupling", "program": "dft", "known_error": "We have no test on magnets, and in our tests on 54 other crystals with direct gaps over 1.2 eV, it missed the refractive index measured below the gap by 3% on average."}, "notes": ["The onsets share the error of HSE06's gap. In our tests on 44 magnetic insulators of 3d metals, HSE06 missed the measured gap, mostly an edge of absorption, by 0.7 eV on average, and was usually too wide.", "The remaining notes are on the crystal's structure and ground state.", "In our tests on oxides, the gap in r²SCAN with a U missed measured ones by 0.5 eV on average, and was about as often too wide as too narrow.", "r²SCAN+U can choose the wrong magnetic order, or give one to a crystal that really has none."], "caution": "Some of these results are doubtful; see the notes after them.", "values": {"refractive_index_at_long_wavelengths": 2.53, "electronic_permittivity": 6.41, "refractive_index_at_589_nm": 2.84, "refractive_index_at_589_nm_by_polarisation": {"nearly perpendicular to the bc plane": 2.82, "along b": 2.82, "at 4° from c": 2.87}, "birefringence_at_long_wavelengths": 0.018, "birefringence_at_589_nm": 0.047, "abbe_number": null, "onset_of_direct_absorption_at_1_per_μm_eV": 2.5, "onset_above_band_gap_eV": 0.46, "onset_of_direct_absorption_at_10_per_μm_eV": 2.66, "direct_absorption_at_589_nm_per_μm": 0, "efficiency_of_an_ideal_solar_cell_0.5_μm_thick_by_direct_absorption_percent": 10.9}, "structure": {"cell": {"a": 10.671, "b": 10.68, "c": 7.515, "beta": 90.01}, "sites": [["Sr", "2a", 0, 0, 0], ["Sr", "4b", 0.2471, 0.2486, -0.0029], ["Ca", "2a", -0.0008, 0, 0.5188], ["Ca", "2a", 0.4953, 0, 0.5019], ["Ca", "2a", 0.4943, 0, 1.0194], ["Ca", "4b", 0.2481, 0.2475, 0.5001], ["Mn", "2a", 0.2464, 0, 0.2543], ["Mn", "2a", 0.2489, 0, 0.7468], ["Mn", "2a", 0.7456, 0, 0.7475], ["Mn", "4b", 0.4971, 0.2502, 0.2542], ["Mn", "4b", 0.4971, 0.2483, 0.7466], ["Ti", "2a", 0.7485, 0, 0.2552], ["O", "2a", 0.2195, 0, 0.4989], ["O", "2a", 0.273, 0, -0.0019], ["O", "2a", 0.7155, 0, 0.9939], ["O", "2a", 0.7779, 0, 0.5035], ["O", "4b", 0.1192, 0.3731, 0.2846], ["O", "4b", 0.123, 0.3732, 0.7057], ["O", "4b", 0.1238, 0.1267, 0.2305], ["O", "4b", 0.1224, 0.1253, 0.7658], ["O", "4b", 0.3719, 0.3745, 0.7753], ["O", "4b", 0.3723, 0.3715, 0.2241], ["O", "4b", 0.3726, 0.1237, 0.2804], ["O", "4b", 0.3713, 0.1252, 0.7146], ["O", "4b", 0.5005, 0.22, -0.0025], ["O", "4b", 0.4896, 0.2809, 0.499]], "relaxed_in": "r²SCAN+U (U = 1.7 eV on Mn and 1.4 eV on Ti)", "starting_structure": "a calculated one from the Materials Project"}, "ground_state": {"method": "r²SCAN+U", "program": "dft", "energy_above_hull_meV_per_atom": 38, "magnetic_order": "ferrimagnetic", "kind_of_order_is_decided_in_this_method": false}, "notes_on_the_results": {"notes": ["Every transition is moved up by 1.04 eV, which makes the least direct gap 2.04 eV, as in HSE06. That is also its band gap. The calculated cell is nearly 4 copies of a smaller one, whose bands it folds together, so the least direct gap here may be an indirect gap of that smaller cell.", "The transition across r²SCAN+U's least direct gap, at Γ in this cell's folded zone, is forbidden or nearly so: its Kane energy 2|p|²/m is under 0.01 eV. The first transition at that point whose mean Kane energy is 1 eV or more lies 0.52 eV higher.", "Direct absorption that is under 1 per μm, but can still matter in a thick piece, begins at the least direct gap of 2.04 eV.", "The polarisations' onsets lie close together: their spread, from where one reaches 1 per μm to where all do, is 0.03 eV.", "Up to 9 eV, the mean ε₂, smoothed by 0.1 eV, has peaks of 7.4 at 3.3 eV, 7.7 at 5.3 eV and 6.2 at 6.3 eV.", "The mean index rises by 0.5429 from 656 to 486 nm, for an Abbe number of 3.4, which doesn't count, since the crystal absorbs at or near those wavelengths.", "Sunlight (AM1.5G) offers 13.8 mA/cm² above the band gap of 2.04 eV, of which a film 500 nm thick on a mirror, with no reflection at its front, absorbs 6.9. With only the radiative loss of a perfect absorber with that gap, a film's efficiency would be 10.9%. That is as uncertain as the absorption near the edge.", "The shift exceeds the gap that it corrects, so the strength of the absorption near the edge is uncertain. Where that absorption is strong, the index is uncertain too, even at long wavelengths. In a magnet one shift for all transitions is crude, and those within an ion's own shell, which colour many such crystals, are missing.", "The remaining notes are on the crystal's structure and ground state.", "Started from a learned potential's guess instead, DFT relaxes the crystal into another form, with space group Cm and 10.69 Å³ per atom, which is 3 meV per atom lower.", "The magnetic order is undecided, since the lowest states are too close to rank with confidence."]}, "run_times": {"this_property": ["HSE06 single point with band energies (40 atoms, 16 k-points, bands at 1 k-point, spin-polarised): 3.4 min on 16 vCPUs (Intel Xeon).", "r²SCAN+U single point with independent-particle optics (40 atoms, 96 k-points, 48-point k-mesh for the optics, 353 bands, k·p interpolation between the k-points, spin-polarised): 5.4 min on 16 vCPUs (Intel Xeon).", "r²SCAN+U single point with independent-particle optics (40 atoms, 96 k-points, 1 k-point for the optics, 129 empty bands, spin-polarised): 8.0 min on 16 vCPUs (Intel Xeon).", "Together these used 4.5 vCPU-hours."]}}